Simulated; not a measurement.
{"formula": "Eu(OH)At", "space_group": "Pnma", "property": "Mössbauer parameters", "of": {"nucleus": "151Eu"}, "method": {"name": "r²SCAN", "program": "dft", "known_error": "In our tests its isomer shifts missed 26 measured ones by 1.3 mm/s on average, of a range of 14."}, "notes": ["The parameters are for atoms at rest. Velocities are for the γ ray of 21.54 keV. The coupling is eQVzz, for the ground level's tabulated quadrupole moment Q of +903 mb (Stone, IAEA, INDC(NDS)-0833, 2021).", "The isomer shift is against EuF₃, from the density at the nucleus by a straight line that is fitted to the measured shifts of 26 sites. It spreads the shifts of Eu(II) about half as widely again as they are measured. For Eu(III) it has held only in oxides and a fluoride. Beside Cl and Br, r²SCAN left that ion partly divalent, and its shift 4 mm/s too low. We haven't compared this nucleus's calculated couplings with measured ones.", "Spin–orbit coupling is left out, which can move the gradients at and beside Eu and At. In our tests it moved some heavy elements' by next to nothing, and Bi's in Bi₂Se₃ by over half.", "The gradients are those of the magnetic state, whose order, uneven filling of the orbitals or slight distortion can give a site a gradient or an asymmetry that the structure's symmetry forbids.", "The remaining notes are on the crystal's structure and ground state.", "Nearly all the compounds of At from which the hull is built are copies of like elements' compounds, so a missing competing phase is likelier than usual.", "r²SCAN can make the volume of a compound of divalent Eu 5% too small. Spin–orbit coupling, left out unless a result names it, is strong in At. In our r²SCAN tests it raised four astatides' formation energies by 0.2 eV per At atom, lowered KAtF₄'s by as much, and narrowed the astatides' gaps by up to 0.9 eV.", "r²SCAN puts europium's filled 4f states too high, so the real gap may be much wider than r²SCAN's.", "The ground state's two gaps alone don't show whether spin–orbit coupling has inverted the bands.", "With spin–orbit coupling a gap in r²SCAN is usually too narrow, unless the bands are inverted, so it needn't be nearer the real one than the gap without.", "r²SCAN can choose the wrong magnetic order, or give one to a crystal that really has none."], "values": {"sites": {"Eu": {"isomer_shift_mm_per_s": -13.5, "quadrupole_coupling_mm_per_s": 21.18, "Vzz_1e21_V_per_m2": 16.9, "asymmetry": 0.68, "Vzz_axis": "at 82° to its shortest bond (to O)"}}}, "structure": {"cell": {"a": 7.865, "b": 4.252, "c": 10.94}, "sites": [["Eu", "4c", 0.1762, 0.25, 0.0765], ["O", "4c", 0.3718, 0.25, 0.4684], ["H", "4c", 0.2934, 0.25, 0.4004], ["At", "4c", 0.4731, 0.25, 0.8205]], "relaxed_in": "r²SCAN", "starting_structure": "a guess, made by putting other elements into another crystal's structure, with its cell estimated from like compounds, by learned potentials and a fit to DFT's volumes"}, "ground_state": {"method": "r²SCAN", "program": "dft", "energy_above_hull_meV_per_atom": 0, "magnetic_order": "ferromagnetic"}, "notes_on_the_results": {"notes": ["No hyperfine field is given, since in our tests at Eu and Gd its contact part was 3 to 8 times the whole measured field."]}, "run_times": {"this_property": ["r²SCAN single point with electric field gradients (16 atoms, 112 k-points, spin-polarised): 53 s on 16 vCPUs (Intel Xeon)."]}}